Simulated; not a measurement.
{"series": "Exchange of NEtMe in Sn(NEtMe)4 with a co-reactant, in the gas", "what_changes": "the co-reactant", "about": "These values are gathered from the members' own records, and the series may have further members that aren't given here. A pair of members is compared in the methods that have both. The methods disagree on it if two put it in opposite orders, each by more than any stated margin, and it's otherwise too close to tell if one is within that margin. Signs are counted likewise. A percentage is null where the mean size is within the margin. Agreement between methods doesn't show that they're right.", "quantities": [{"quantity": "the reaction's enthalpy at 298 K, in kJ/mol", "methods_and_checks": ["Single points, in Gaussian bases, on PBE0-D3(BJ) structures, with shared vibrational and spin–orbit terms. CCSD(T) is in a triple-zeta basis, with MP2's correction to quadruple zeta. A member may never have been made. The check that follows covers only the members that are marked as within it. On 30 measured exchange enthalpies (nearly all the mean, per ligand, of replacing all of a centre's halides, methyls or hydrides with HF or water), ωB97M-V is off by a mean of 5 kJ/mol (11%), and passes the marks that were set beforehand."], "members": [{"member": "HF, which leaves F on the centre and gives H–NEtMe", "ωB97M-V": -72.7, "PBE0-D3(BJ)": -71.5, "r²SCAN-D4": -83.4, "ωB97M(2)": -72.2}, {"member": "NH3, which leaves NH2 on the centre and gives H–NEtMe", "ωB97M-V": -0.8, "PBE0-D3(BJ)": -1.9, "r²SCAN-D4": -3.9, "ωB97M(2)": -0.2}, {"member": "H2O, which leaves OH on the centre and gives H–NEtMe", "ωB97M-V": -30.2, "PBE0-D3(BJ)": -29.9, "r²SCAN-D4": -38.0, "ωB97M(2)": -31.5}, {"member": "H2S, which leaves SH on the centre and gives H–NEtMe", "ωB97M-V": -63.3, "PBE0-D3(BJ)": -72.8, "r²SCAN-D4": -70.3, "ωB97M(2)": -64.8}], "agreement": {"margin": 4.0, "all methods": {"on_each_member's_sign": {"agree": 3, "disagree": 0, "too_close_to_tell": 1}, "on_each_pair's_order": {"agree": 5, "disagree": 0, "too_close_to_tell": 1}}, "PBE0-D3(BJ) against ωB97M-V": {"on_each_member's_sign": {"agree": 3, "disagree": 0, "too_close_to_tell": 1}, "on_each_pair's_order": {"agree": 5, "disagree": 0, "too_close_to_tell": 1}, "mean_difference": -2.27, "mean_absolute_difference_as_percent_of_the_mean_size": 7.2, "mean_absolute_difference_in_changes_between_members_as_percent_of_their_mean_size": 13.5}, "r²SCAN-D4 against ωB97M-V": {"on_each_member's_sign": {"agree": 3, "disagree": 0, "too_close_to_tell": 1}, "on_each_pair's_order": {"agree": 6, "disagree": 0}, "mean_difference": -7.15, "mean_absolute_difference_as_percent_of_the_mean_size": 17.1, "mean_absolute_difference_in_changes_between_members_as_percent_of_their_mean_size": 9.5}, "ωB97M(2) against ωB97M-V": {"on_each_member's_sign": {"agree": 3, "disagree": 0, "too_close_to_tell": 1}, "on_each_pair's_order": {"agree": 6, "disagree": 0}, "mean_difference": -0.425, "mean_absolute_difference_as_percent_of_the_mean_size": 2.3, "mean_absolute_difference_in_changes_between_members_as_percent_of_their_mean_size": 3.3}}}, {"quantity": "the saddle point's enthalpy over the separate reactants at 298 K, in kJ/mol", "methods_and_checks": ["Single points, in Gaussian bases, on PBE0-D3(BJ) structures, with shared vibrational and spin–orbit terms. CCSD(T) is in a triple-zeta basis, with MP2's correction to quadruple zeta. A member may never have been made. The check that follows covers only the members that are marked as within it. A check on 9 measured activation energies (of β-hydride elimination from alkyls of B, Al and Ga, and of the decay of SiH4, Si2H6 and GeH4) missed its marks, as only 5 gave a saddle in PBE0. With ωB97M-V added for such saddles, 9 of the same cases give one, and ωB97M-V is off by a mean of 10 kJ/mol (6.3%), and most on Si2H6, whose saddle lies under its products. Its changes between like molecules are 83% off, and too few are clear for a verdict. Any complex of the two reactants isn't calculated here. Where a Lewis acid meets a base such as NH3 or H2O, the barrier from their complex can be higher by 100 kJ/mol or more."], "members": [{"member": "HF, which leaves F on the centre and gives H–NEtMe", "note": "The saddle lies below the separate reactants, which first bind to each other.", "ωB97M-V": -54.8, "PBE0-D3(BJ)": -59.2, "r²SCAN-D4": -69.5, "ωB97M(2)": -53.7}, {"member": "NH3, which leaves NH2 on the centre and gives H–NEtMe", "ωB97M-V": 38.7, "PBE0-D3(BJ)": 26.5, "r²SCAN-D4": 19.4, "ωB97M(2)": 38.7}, {"member": "H2O, which leaves OH on the centre and gives H–NEtMe", "note": "The saddle lies below the separate reactants, which first bind to each other.", "ωB97M-V": -1.4, "PBE0-D3(BJ)": -8.1, "r²SCAN-D4": -18.5, "ωB97M(2)": -0.8}, {"member": "H2S, which leaves SH on the centre and gives H–NEtMe", "note": "The saddle lies below the separate reactants, which first bind to each other.", "ωB97M-V": -1.4, "PBE0-D3(BJ)": -19.7, "r²SCAN-D4": -20.9, "ωB97M(2)": -4.0}], "agreement": {"margin": 4.0, "all methods": {"on_each_member's_sign": {"agree": 2, "disagree": 0, "too_close_to_tell": 2}, "on_each_pair's_order": {"agree": 5, "disagree": 0, "too_close_to_tell": 1}}, "PBE0-D3(BJ) against ωB97M-V": {"on_each_member's_sign": {"agree": 2, "disagree": 0, "too_close_to_tell": 2}, "on_each_pair's_order": {"agree": 5, "disagree": 0, "too_close_to_tell": 1}, "mean_difference": -10.4, "mean_absolute_difference_as_percent_of_the_mean_size": 43.2, "mean_absolute_difference_in_changes_between_members_as_percent_of_their_mean_size": 16.8}, "r²SCAN-D4 against ωB97M-V": {"on_each_member's_sign": {"agree": 2, "disagree": 0, "too_close_to_tell": 2}, "on_each_pair's_order": {"agree": 5, "disagree": 0, "too_close_to_tell": 1}, "mean_difference": -17.7, "mean_absolute_difference_as_percent_of_the_mean_size": 73.3, "mean_absolute_difference_in_changes_between_members_as_percent_of_their_mean_size": 5.9}, "ωB97M(2) against ωB97M-V": {"on_each_member's_sign": {"agree": 2, "disagree": 0, "too_close_to_tell": 2}, "on_each_pair's_order": {"agree": 5, "disagree": 0, "too_close_to_tell": 1}, "mean_difference": -0.225, "mean_absolute_difference_as_percent_of_the_mean_size": 4.5, "mean_absolute_difference_in_changes_between_members_as_percent_of_their_mean_size": 4.2}}}]}